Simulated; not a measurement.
{"formula": "K2SO4", "space_group": "Pnma", "property": "the elastic constants, and the bulk, shear and Young's moduli", "method": {"name": "small strains, starting from the crystal as relaxed in MS2", "program": "VASP 6.6.1", "run_in": "MS2", "as_run": ["VASP strained the relaxed crystal, in MS2."], "in_general": "The cell is strained slightly along each independent direction, its atoms are relaxed, and the elastic constants are read from the stresses, in the ground state's own method and magnetic order. The moduli are Hill's means for a dense polycrystal at 0 K. They say how a perfect crystal gives at first, and nothing of when it yields or breaks. Our DFT code, VASP or ABINIT gives the forces and stresses, and our own scripts fit the constants to them. Outside our DFT code they also relax the atoms, and they correct VASP's stress for its cutoff."}, "notes": ["VASP strained the relaxed crystal, in MS2."], "values": {"bulk_modulus_in_GPa": 32, "shear_modulus_in_GPa": 16, "Young's_modulus_in_GPa": 42}, "structure": {"cell": {"a": 7.473, "b": 5.759, "c": 10.073}, "sites": [["K", "4c", 0.0098, 0.25, 0.2015], ["K", "4c", 0.3286, 0.25, 0.9117], ["S", "4c", 0.2676, 0.25, 0.5799], ["O", "4c", 0.1997, 0.25, 0.441], ["O", "4c", 0.4651, 0.25, 0.5815], ["O", "8d", 0.1993, 0.0396, 0.6485]], "relaxed_in": "MS2", "starting_structure": "a measured one from the Crystallography Open Database"}, "notes_on_the_results": {"notes": ["Elastic constants in GPa (atoms relaxed under strains of about 1%, x along a and y in the plane of a and b): C₁₁ = 58.3, C₁₂ = 21.5, C₁₃ = 20.2, C₂₂ = 52.7, C₂₃ = 20.1, C₃₃ = 56.6, C₄₄ = 10.6, C₅₅ = 19.2, C₆₆ = 19.1.", "A polycrystal, by Hill's mean: bulk modulus 32.3 GPa, shear modulus 16.4 GPa, Young's modulus 42.1 GPa, Poisson's ratio 0.28."]}, "run_times": {"this_calculation": ["The learned potential PET-OMat, finite-difference Hessian to precondition DFT's relaxation, 7 runs (28 atoms): 9 to 14 s each on 4 vCPUs (AMD EPYC), summing to 90 s.", "VASP, MS2 relaxation in a fixed cell for the elastic constants, 7 runs (28 atoms, 54 k-points): from 7.0 min (2 steps) to 33 min (5 steps) on 16 vCPUs (AMD EPYC), summing to 2.4 h.", "Together these used 39 vCPU-hours."]}}